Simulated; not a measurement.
{"formula": "CsLi2Cu2Br6", "space_group": "C2/m", "property": "electric field gradients and quadrupole couplings", "method": {"name": "r²SCAN+U+rVV10 (U = 3 eV on Cu)", "program": "dft", "known_error": "In our tests on 74 crystals, none a known magnet or with a U, 83 quadrupole couplings lay typically 10% from the measured ones, but small ones can be far off, and in four salts with nearly degenerate d orbitals Fe's Mössbauer splittings were mostly 1.6 to 3 times too large."}, "notes": ["The gradients are for atoms at rest. Vzz is the tensor's principal value of largest size. A coupling is the size of eQVzz/h, for the isotope's tabulated quadrupole moment Q (Stone, IAEA, INDC(NDS)-0833, 2021). A site's number counts its element's sites in the structure's order.", "The gradients are those of the magnetic state, whose order, uneven filling of the orbitals or slight distortion can give a site a gradient or an asymmetry that the structure's symmetry forbids. Where it makes a site's atoms differ, the largest is given. An NQR line leaves out the hyperfine field of that order, which would split it.", "The remaining notes are on the crystal's structure and ground state.", "r²SCAN+U+rVV10 can choose the wrong magnetic order, or give one to a crystal that really has none."], "caution": "Some of these results are doubtful; see the notes after them.", "values": {"sites": {"Cs": {"Vzz_1e21_V_per_m2": 6.05, "asymmetry": 0.72, "isotope": "133Cs", "quadrupole_coupling_size_MHz": 0.502, "highest_NQR_line_MHz": 0.102}, "Li": {"Vzz_1e21_V_per_m2": 0.03}, "Cu": {"Vzz_1e21_V_per_m2": -8.74, "asymmetry": 0.88, "Vzz_axis": "towards a neighbouring Br", "isotope": "63Cu", "quadrupole_coupling_size_MHz": 46.5, "highest_NQR_line_MHz": 26.1}, "Br1": {"Vzz_1e21_V_per_m2": 19.6, "asymmetry": 0.28, "isotope": "79Br", "quadrupole_coupling_size_MHz": 146, "highest_NQR_line_MHz": 74.0}, "Br2": {"Vzz_1e21_V_per_m2": -23.7, "asymmetry": 0.44, "isotope": "79Br", "quadrupole_coupling_size_MHz": 177, "highest_NQR_line_MHz": 91.2}, "Br3": {"Vzz_1e21_V_per_m2": 15.4, "asymmetry": 0.59, "isotope": "79Br", "quadrupole_coupling_size_MHz": 115, "highest_NQR_line_MHz": 60.6}}}, "structure": {"cell": {"a": 13.235, "b": 5.241, "c": 8.169, "beta": 93.88}, "sites": [["Cs", "2a", 0, 0, 0], ["Li", "4i", 0.3678, 0, 0.5522], ["Cu", "4i", 0.2666, 0, 0.1694], ["Br", "4i", 0.1639, 0, 0.4011], ["Br", "4i", 0.2616, 0, 0.8691], ["Br", "4i", 0.4479, 0, 0.2782]], "relaxed_in": "r²SCAN+U+rVV10 (U = 3 eV on Cu)", "starting_structure": "a calculated one from the Alexandria database"}, "ground_state": {"method": "r²SCAN+U+rVV10", "program": "dft", "energy_above_hull_meV_per_atom": 33, "magnetic_order": "antiferromagnetic", "kind_of_order_is_decided_in_this_method": false}, "notes_on_the_results": {"notes": ["By Löwdin's projections, Cu's d orbitals hold 9.73 electrons, and dxy + dx²−y² − (dxz + dyz)/2 − dz² is −0.22, with z along the axis of Vzz. These counts move charge from anions to cations, so they compare only between sites with like neighbours, and to about 0.03 electron. A positive imbalance makes Vzz more positive, but uneven p orbitals, which aren't counted, often outweigh it.", "At Cs, Li, Br1, Br2 and Br3, a coarser mesh of k-points may change the gradient by up to a quarter, or by 0.04 × 10²¹ V/m² where it is small.", "At Li the asymmetry comes out as 0.67, and 7Li's coupling and highest NQR line as 0.027 and 0.014 MHz. Only Vzz is given as a value, and it shows only that the gradient is near zero, since in a metal so small a one may be mostly the k-mesh's noise.", "Where the asymmetry is near 1, Vzz's sign and axis say little.", "The remaining notes are on the crystal's structure and ground state.", "The crystal's relaxation began in space group P-1 with 11 atoms in the primitive cell, and ended within 0.03 Å of the higher symmetry of space group C2/m.", "The magnetic order is undecided, since the lowest states are too close to rank with confidence.", "The electrons with a U may settle in several states, and this is the lowest that a search found in this cell.", "The ground state's Fermi level lies about 0.5 eV below a gap of about 3.4 eV, with 2 holes between them for every 22 atoms.", "The crystal comes out as a metal with its U, which suits insulators: a U favours moments, and an order of charges or orbitals that would open a gap can be missed."]}, "run_times": {"this_property": ["r²SCAN+U+rVV10 single point with electric field gradients, 2 runs (22 atoms, spin-polarised): 2.2 min (160 k-points) and 6.6 min (360 k-points) on 16 vCPUs (Intel Xeon).", "r²SCAN+U+rVV10 single point (22 atoms, 200 k-points, spin-polarised): 1.8 min on 16 vCPUs (AMD EPYC).", "Together these used 2.8 vCPU-hours."]}}